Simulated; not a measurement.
{"formula": "GeCl2", "space_group": "C2/c", "property": "spin–orbit splittings at the band edges", "method": {"name": "r²SCAN with spin–orbit coupling", "program": "dft", "known_error": "In our tests on 11 semiconductors with no atom heavier than tellurium, r²SCAN's split-off energies were typically 5% under the measured ones (in Carrier and Wei, arXiv:cond-mat/0403409), while its gaps are usually too narrow, and its spin splittings have had only one test against measurement (Sakano et al., arXiv:1205.3005)."}, "notes": ["The bands, and so the gap, were made self-consistent with spin–orbit coupling, with no atom moved.", "The crystal has an inversion, which with time reversal keeps every level twofold, so no band's spins are split.", "Coordinates of k are in the reciprocal axes of the conventional cell.", "The remaining notes are on the crystal's structure and ground state.", "The gap of a halide in r²SCAN+rVV10 is typically 25 to 35% too narrow, by our tests."], "caution": "The crystal's structure or ground state is in some doubt; see the notes after the results.", "structure": {"cell": {"a": 8.609, "b": 7.714, "c": 6.506, "beta": 133.04}, "sites": [["Ge", "4e", 0, 0.1182, 0.25], ["Cl", "8f", 0.2294, 0.0793, 0.8029]], "relaxed_in": "r²SCAN+rVV10", "starting_structure": "a calculated one from the Open Quantum Materials Database"}, "values": {"r²SCAN_gap_without_the_coupling_eV": 2.45, "r²SCAN_gap_with_the_coupling_eV": 2.44, "valence_top_at": "zone-boundary point k = (0, 1, 0)", "conduction_bottom_at": "zone-boundary point k = (0, 1, 0)", "valence_spin_splitting_meV": 0, "valence_spin_splitting_coefficient_α_eV_Å": 0, "conduction_spin_splitting_meV": 0, "conduction_spin_splitting_coefficient_α_eV_Å": 0}, "ground_state": {"method": "r²SCAN+rVV10", "program": "dft", "energy_above_hull_meV_per_atom": 46, "magnetic_order": "none"}, "notes_on_the_results": {"notes": ["Without the coupling, neither edge is a threefold level that lies clear of the other bands, so no split-off energy is given.", "The remaining notes are on the crystal's structure and ground state.", "The crystal's relaxation moved far from the starting structure.", "Another structure of this formula, one from our own calculations in space group Pnma, lies 18 meV per atom below the crystal."]}, "run_times": {"this_property": ["r²SCAN single point, 2 runs (6 atoms): 4 s (60 k-points) and 7 s (252 k-points) on 4 vCPUs (Intel Xeon).", "r²SCAN single point with band energies, 2 runs (6 atoms, 60 k-points): 5 s (bands at 25 k-points) and 11 s (bands at 134 k-points) on 4 vCPUs (Intel Xeon).", "r²SCAN+SOC single point with band energies (6 atoms, 60 k-points, with a search for the band edges over many further k-points): 10 s on 16 vCPUs (Intel Xeon).", "Together these used 4.5 vCPU-minutes."]}}